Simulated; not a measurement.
{"formula": "La3Cu2In3", "space_group": "C2/m", "property": "electric field gradients and quadrupole couplings", "method": {"name": "r²SCAN", "program": "dft", "known_error": "In our tests on 74 crystals, 83 quadrupole couplings of various elements lay typically 10% from the measured ones, and within 25% four times in five, though small ones can be far off."}, "notes": ["The gradients are for atoms at rest. Vzz is the tensor's principal value of largest size. A coupling is the size of eQVzz/h, for the isotope's tabulated quadrupole moment Q (Stone, IAEA, INDC(NDS)-0833, 2021). A site's number counts its element's sites in the structure's order.", "Spin–orbit coupling is left out, which can move the gradients at and beside In. In our tests it moved some heavy elements' by next to nothing, and Bi's in Bi₂Se₃ by over half."], "caution": "Some of these results are doubtful; see the notes after them.", "values": {"sites": {"La1": {"Vzz_1e21_V_per_m2": 4.92, "asymmetry": 0.95, "isotope": "139La", "quadrupole_coupling_size_MHz": 24.5, "highest_NQR_line_MHz": 4.74}, "La2": {"Vzz_1e21_V_per_m2": -2.68, "asymmetry": 0.49, "isotope": "139La", "quadrupole_coupling_size_MHz": 13.3, "highest_NQR_line_MHz": 2.79}, "Cu": {"Vzz_1e21_V_per_m2": 6.19, "asymmetry": 0.27, "Vzz_axis": "towards a neighbouring La", "isotope": "63Cu", "quadrupole_coupling_size_MHz": 32.9, "highest_NQR_line_MHz": 16.7}, "In1": {"Vzz_1e21_V_per_m2": -13.5, "asymmetry": 0.15, "isotope": "115In", "quadrupole_coupling_size_MHz": 252, "highest_NQR_line_MHz": 42.0}, "In2": {"Vzz_1e21_V_per_m2": -7.35, "asymmetry": 0.97, "isotope": "115In", "quadrupole_coupling_size_MHz": 137, "highest_NQR_line_MHz": 21.0}}}, "structure": {"cell": {"a": 17.654, "b": 4.524, "c": 5.296, "beta": 101.27}, "sites": [["La", "2a", 0, 0, 0], ["La", "4i", 0.1565, 0, 0.5955], ["Cu", "4i", 0.2298, 0, 0.1301], ["In", "2d", 0, 0.5, 0.5], ["In", "4i", 0.3552, 0, 0.9022]], "relaxed_in": "r²SCAN", "starting_structure": "a calculated one from the Alexandria database"}, "ground_state": {"method": "r²SCAN", "program": "dft", "energy_above_hull_meV_per_atom": 37, "magnetic_order": "none"}, "notes_on_the_results": {"notes": ["By Löwdin's projections, Cu's d orbitals hold 9.71 electrons, and dxy + dx²−y² − (dxz + dyz)/2 − dz² is 0.00, with z along the axis of Vzz. These counts move charge from anions to cations, so they compare only between sites with like neighbours, and to about 0.03 electron. A positive imbalance makes Vzz more positive, but uneven p orbitals, which aren't counted, often outweigh it.", "At La1, La2, In1 and In2, a coarser mesh of k-points may change the gradient by up to a quarter, or by 0.04 × 10²¹ V/m² where it is small.", "Where the asymmetry is near 1, Vzz's sign and axis say little."]}, "run_times": {"this_property": ["r²SCAN single point with electric field gradients, 2 runs (8 atoms): 23 s (972 k-points) and 40 s (2,080 k-points) on 16 vCPUs (AMD EPYC).", "r²SCAN single point (8 atoms, 480 k-points): 19 s on 16 vCPUs (AMD EPYC).", "Together these used 22 vCPU-minutes."]}}